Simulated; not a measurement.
{"formula": "Ag5Au3S4", "space_group": "P1", "property": "band gap", "method": {"name": "HSE06, without phonons or spin–orbit coupling, but for the values that name the coupling", "program": "dft", "known_error": "In our tests on 80 compounds of Cu or Ag, HSE06 missed the measured gap by 0.35 eV on average, and was usually too narrow."}, "notes": ["HSE06's band edges were sought on its k-mesh, at points where the ground state's bands lie at or near their edges, and where its own levels pointed to a narrower gap. So a place that symmetry doesn't fix is usually taken from those bands, and is only rough.", "The change that spin–orbit coupling makes to the gap is from HSE06 made self-consistent with it.", "Coordinates of k are in the reciprocal axes of the conventional cell."], "caution": "The crystal's structure or ground state is in some doubt; see the notes after the results.", "structure": {"cell": {"a": 4.691, "b": 4.791, "c": 12.997, "alpha": 90.72, "beta": 89.98, "gamma": 111.44}, "sites": [["Ag", "1a", 0, 0, 0], ["Ag", "1a", -0.0412, 0.8709, 0.2258], ["Ag", "1a", 0.4368, 0.0564, 0.7531], ["Ag", "1a", 0.3983, 0.4223, 0.1491], ["Ag", "1a", 0.7202, 0.3256, 0.5057], ["Au", "1a", 0.2222, 0.5608, 0.8968], ["Au", "1a", 0.2748, 0.5185, 0.6311], ["Au", "1a", 0.2321, 0.5764, 0.3703], ["S", "1a", 0.4575, 0.8755, 0.0335], ["S", "1a", 0.5867, 0.782, 0.4997], ["S", "1a", 0.9972, 0.2244, 0.764], ["S", "1a", 0.8635, 0.3335, 0.2466]], "relaxed_in": "r²SCAN", "starting_structure": "a calculated one from the Materials Project"}, "values": {"band_gap_eV": 1.87, "gap_type": "indirect", "valence_top_at": "Γ", "conduction_bottom_at": "near k = (0.05, 0.04, −0.11)", "least_direct_gap_eV": 1.91, "least_direct_gap_at": "near k = (0.04, 0.01, −0.14)", "band_gap_with_spin_orbit_eV": 1.83, "gap_type_with_spin_orbit": "indirect, but nearly direct", "least_direct_gap_with_spin_orbit_eV": 1.86}, "ground_state": {"method": "r²SCAN", "program": "dft", "energy_above_hull_meV_per_atom": 35, "band_gap_eV": 1.28, "band_gap_with_spin_orbit_eV": 1.25, "magnetic_order": "none"}, "notes_on_the_results": {"notes": ["At their nearest, the two edges' k-points lie 0.12 Å⁻¹ apart.", "The remaining notes are on the crystal's structure and ground state.", "The crystal's relaxation moved far from the starting structure.", "Started from a learned potential's guess instead, DFT relaxes the crystal into another form, with space group C2 and 23.47 Å³ per atom, which is 18 meV per atom lower, and which the energy above the hull doesn't count.", "Learned potentials relaxed some other structures of this formula and put them higher, and DFT didn't calculate them, so one may still be lower."]}, "run_times": {"this_property": ["HSE06 single point with band energies, 2 runs (12 atoms): 46 s (12 k-points, bands at 2 k-points) and 53 s (60 k-points, bands at 6 k-points) on 16 vCPUs.", "HSE06+SOC single point with band energies (12 atoms, 12 k-points, bands at 2 k-points): 2.6 min on 16 vCPUs (AMD EPYC).", "Together these used 68 vCPU-minutes."]}}